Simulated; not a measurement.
{"formula": "CaScAgSn", "space_group": "F-43m", "property": "Bader charges", "method": {"name": "r²SCAN, with Bader's analysis of the density", "program": "our DFT code", "known_error": "In our tests on over 100 crystals, our DFT code's and VASP's mean charges of an element differed by 0.01 e in the median, and by about 0.3 e at most, in perchlorates, where our DFT code's match a calculation with all the electrons."}, "notes": ["A Bader charge is not an oxidation state: in a salt it's usually smaller, and in an alloy it also counts how the atoms share the space.", "Our own script averages the atoms' charges, and gives any maximum of the density on a bond between two like atoms of a non-metal or metalloid to those atoms.", "Electrons between the atoms, as in an electride, count as an atom's unless the density has a maximum there.", "The values leave out spin–orbit coupling."], "values": {"mean_charges_e": {"Ca": 1.32, "Sc": 1.45, "Ag": -1.09, "Sn": -1.67}, "mean_basin_volumes_Å3": {"Ca": 13.7, "Sc": 13.9, "Ag": 29.0, "Sn": 37.5}}, "structure": {"cell": {"a": 7.218}, "sites": [["Ca", "4a", 0, 0, 0], ["Sc", "4b", 0.5, 0.5, 0.5], ["Ag", "4c", 0.25, 0.25, 0.25], ["Sn", "4d", 0.75, 0.75, 0.75]], "relaxed_in": "r²SCAN", "starting_structure": "a calculated one from the Alexandria database"}, "ground_state": {"method": "r²SCAN", "program": "our DFT code", "energy_above_hull_meV_per_atom": 104, "magnetic_order": "none"}, "run_times": {"this_property": ["Our DFT code, r²SCAN single point with Bader charges (4 atoms, 13×13×13 k-mesh): 10 s on 4 vCPUs (Intel Xeon)."]}}